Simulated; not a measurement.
{"formula": "Ag3BiCd2O6", "space_group": "C2/m", "property": "point defect", "of": {"defect": "Li on Cd's site"}, "method": {"name": "HSE06 supercell at one k-point, with the atoms held where r²SCAN left them after a search in PBEsol, and corrected for its size", "program": "VASP 6.6.1, with our DFT code for the band gap and the permittivities, and pydefect 0.10.1 for the correction", "known_error": "Only two deep acceptors' levels were checked, which were 0.06 and 0.13 eV deeper than measured; those tests had no host whose gap r²SCAN closes."}, "notes": ["Charges from +1 to −1 were calculated, in a supercell of 48 atoms whose images lie 9.5 Å apart. There, at one mean-value k-point, away from Γ, VASP relaxed six defect structures with PBEsol, and then, with r²SCAN, the best at each charge that the defect held. A relaxation stops, often at its first step in the second functional, once it is predicted to gain under 4 meV more in the first or 8 meV in the second, and that gain is counted. One that runs out of steps may have up to 50 meV left. The size correction (after Kumagai and Oba) uses a static permittivity of 7.0 to 9.0 by axis, from our DFT code's perturbation theory with r²SCAN. That functional gives this crystal next to no gap, so the permittivity is a rough one, from a coarse k-mesh that avoids the points of high symmetry, and with the response to a field in HSE06.", "Only the nearest neighbours are listed, so longer bonds may be left out.", "The values leave out spin–orbit coupling.", "The remaining notes are on the crystal's structure and ground state.", "r²SCAN puts Cu's and Ag's filled d levels too high, so such a compound's gap is typically 0.8 to 1.5 eV too narrow, and can close."], "caution": "Some of these results are doubtful; see the notes after them.", "values": {"host_band_gap_eV": 0.75, "stable_charges": [0, -1], "further_charges_may_be_stable": true, "transition_levels": [{"charges": "0/-1", "above_valence_band_eV": null, "below_conduction_band_eV": null}]}, "structure": {"cell": {"a": 5.834, "b": 10.142, "c": 6.689, "beta": 107.87}, "sites": [["Ag", "2a", 0, 0, 0], ["Ag", "4g", 0, 0.3494, 0], ["Bi", "2d", 0, 0.5, 0.5], ["Cd", "4h", 0, 0.1669, 0.5], ["O", "4i", 0.1289, 0, 0.3252], ["O", "8j", 0.0926, 0.3454, 0.325]], "relaxed_in": "r²SCAN", "starting_structure": "a guess, made by putting other elements into another crystal's structure, and relaxing or resizing it with learned potentials"}, "ground_state": {"method": "r²SCAN", "program": "our DFT code", "energy_above_hull_meV_per_atom": 0, "magnetic_order": "none"}, "notes_on_the_results": {"notes": ["VASP then ran HSE06 on two of the defect's structures and on the perfect cell, with the atoms held. Those are the states that were stable in r²SCAN or might become so, and the hybrid hasn't tested any other charge. The valence-band top is the perfect cell's highest level, moved by r²SCAN's step from its k-point to the true top, and the gap of 0.8 eV is HSE06's by our DFT code.", "As the Fermi level rises through the gap, the defect's charge goes from 0 to −1. (0/−1) isn't settled: at a charge of 0, not every starting structure settled in the search for a distortion that traps its hole. It isn't known whether the defect can turn positive.", "Counting from the valence-band top, the study from r²SCAN's energies, in the same gap, has (0/−1) not settled.", "At a charge of −1, it has 6 O at 2.22 to 2.26 Å, where Cd had 6 O at 2.31 Å.", "In HSE06 some of the charge is in a band at a charge of 0, so that state is left out.", "These further numbers aren't settled. A state at a charge of 0 isn't counted, since some of the charge is in a band. If it is counted, then by HSE06's own states, at 0 and −1, (0/−1) lies 0.33 eV below the conduction-band bottom. The energy of so spread a hole depends on the cell. At its one k-point, the perfect crystal's highest filled level lies 0.00 eV below the valence-band top, and the hole gains up to 0.17 eV by exchange with itself.", "In r²SCAN the crystal's bands meet or nearly do, so its step to the valence-band top is rough."]}, "run_times": {"this_property": ["Our DFT code, r²SCAN single point (12 atoms, 48 k-points): 8 s on 4 vCPUs (AMD EPYC).", "Our DFT code, HSE06 single point with band energies, 2 runs (12 atoms, 100 k-points, bands at 5 k-points): 2.2 to 2.4 min each on 16 vCPUs (AMD EPYC).", "Our DFT code, HSE06 single point (12 atoms, 100 k-points): 90 s on 16 vCPUs (AMD EPYC).", "Our DFT code, r²SCAN single point with band energies (12 atoms, 100 k-points, bands at 4 k-points): 13 s on 4 vCPUs (AMD EPYC).", "Our DFT code, r²SCAN DFPT permittivity and Born charges with their ground state (12 atoms, 45 k-points): 2.7 min on 16 vCPUs (AMD EPYC).", "Our DFT code, HSE06 DFPT permittivity and Born charges with their ground state (12 atoms, 45 k-points): 27 min on 16 vCPUs (AMD EPYC).", "Our DFT code, r²SCAN DFPT Γ-point phonons with their ground state (12 atoms, 45 k-points): 15 min on 16 vCPUs (AMD EPYC).", "pydefect, finite-size charge corrections, 6 runs: 2 to 3 s each on 4 vCPUs (AMD EPYC), summing to 15 s.", "Its runs, timed or not, include those on the perfect crystal, and the semilocal search for the defect's structures."]}}